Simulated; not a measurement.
{"formula": "Na4CoO3", "space_group": "Cc", "property": "Bader charges", "method": {"name": "r²SCAN+U (U = 2.3 eV on Co), with Bader's analysis of the density", "program": "our DFT code", "known_error": "In our tests on over 100 crystals, our DFT code's and VASP's mean charges of an element differed by 0.01 e in the median, and by about 0.3 e at most, in perchlorates, where our DFT code's match a calculation with all the electrons."}, "notes": ["A Bader charge is not an oxidation state: in a salt it's usually smaller, and in an alloy it also counts how the atoms share the space.", "Our own script averages the atoms' charges, and gives any maximum of the density on a bond between two like atoms of a non-metal or metalloid to those atoms.", "The remaining notes are on the crystal's structure and ground state.", "In our tests on oxides, the gap in r²SCAN with a U missed measured ones by 0.5 eV on average, and was about as often too wide as too narrow.", "r²SCAN+U can choose the wrong magnetic order, or give one to a crystal that really has none."], "caution": "The crystal's structure or ground state is in some doubt; see the notes after the results.", "values": {"mean_charges_e": {"Na": 0.84, "Co": 0.99, "O": -1.45}, "mean_basin_volumes_Å3": {"Na": 9.3, "Co": 18.2, "O": 20.2}}, "structure": {"cell": {"a": 10.946, "b": 5.72, "c": 8.093, "beta": 113.68}, "sites": [["Na", "4a", 0, 0.158, 0], ["Na", "4a", 0.1002, 0.2877, 0.7187], ["Na", "4a", 0.1764, 0.1646, 0.4034], ["Na", "4a", 0.4035, 0.1555, 0.8143], ["Co", "4a", 0.2726, 0.3536, 0.1199], ["O", "4a", 0.1048, 0.4946, 0.9773], ["O", "4a", 0.2226, 0.0508, 0.1622], ["O", "4a", 0.4365, 0.4916, 0.2094]], "relaxed_in": "r²SCAN+U (U = 2.3 eV on Co)", "starting_structure": "a measured one from the Crystallography Open Database"}, "ground_state": {"method": "r²SCAN+U", "program": "our DFT code", "energy_above_hull_meV_per_atom": 0, "magnetic_order": "antiferromagnetic"}, "notes_on_the_results": {"notes": ["The remaining notes are on the crystal's structure and ground state.", "The crystal's relaxation moved far from the starting structure."]}, "run_times": {"this_property": ["Our DFT code, r²SCAN+U single point with Bader charges (32 atoms, 96 k-points, spin-polarised): 2.3 min on 16 vCPUs (AMD EPYC)."]}}